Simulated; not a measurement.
{"formula": "Rb2SrThO4", "space_group": "P2/m", "property": "Bader charges", "method": {"name": "r²SCAN, with Bader's analysis of the density", "program": "our DFT code", "known_error": "In our tests on over 100 crystals, our DFT code's and VASP's mean charges of an element differed by 0.01 e in the median, and by about 0.3 e at most, in perchlorates, where our DFT code's match a calculation with all the electrons."}, "notes": ["A Bader charge is not an oxidation state: in a salt it's usually smaller, and in an alloy it also counts how the atoms share the space.", "Our own script averages the atoms' charges, and gives any maximum of the density on a bond between two like atoms of a non-metal or metalloid to those atoms.", "The values leave out spin–orbit coupling.", "The remaining notes are on the crystal's structure and ground state.", "The gap in r²SCAN is typically 20 to 30% too narrow, by our tests.", "With spin–orbit coupling a gap in r²SCAN is usually too narrow, so it needn't be nearer the real one than the gap without."], "values": {"mean_charges_e": {"Rb": 0.81, "Sr": 1.56, "Th": 2.62, "O": -1.45}, "mean_basin_volumes_Å3": {"Rb": 25.4, "Sr": 17.4, "Th": 18.9, "O": 17.3}}, "structure": {"cell": {"a": 6.417, "b": 3.723, "c": 6.887, "beta": 108.28}, "sites": [["Rb", "1a", 0, 0, 0], ["Rb", "1e", 0.5, 0.5, 0], ["Sr", "1f", 0, 0.5, 0.5], ["Th", "1g", 0.5, 0, 0.5], ["O", "2m", 0.2577, 0, 0.6813], ["O", "2n", 0.2925, 0.5, 0.3164]], "relaxed_in": "r²SCAN", "starting_structure": "a calculated one from the Alexandria database"}, "ground_state": {"method": "r²SCAN", "program": "our DFT code", "energy_above_hull_meV_per_atom": 0, "magnetic_order": "none"}, "run_times": {"this_property": ["Our DFT code, r²SCAN single point with Bader charges (8 atoms, 240 k-points): 23 s on 4 vCPUs (Intel Xeon)."]}}